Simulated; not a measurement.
{"formula": "LaPt2As2", "space_group": "P4/nmm", "property": "orbital make-up of the electronic states", "method": {"name": "r²SCAN, with Löwdin's projections of the states", "program": "our DFT code", "known_error": "In our tests on 61 crystals, our DFT code and VASP agreed within 0.05 eV on a centre and 1 point on a share nine times in ten, but another choice of orbitals often changes a share by 10 to 60% of itself, and typically moves a centre by 0.1 eV, or by 0.3 for an early metal's d and 0.7 for a metal's p."}, "notes": ["Our DFT code projects the states on free atoms' orbitals, made orthogonal by Löwdin's method, and our own script averages over energy, so counts and shares are approximate.", "A shell's centre is the mean energy of the middle 80% of its filled states, over all its element's atoms, and its marks are the means around their 10% and 90% points. Its count includes its share of the bonds, so a formally empty shell has one too.", "Energies are from the Fermi level, and states are counted down to −12 eV, or −17 for La 5d, As 4s and As 4p. A shell may have gaps between its marks, so its centre is a mean and needn't be a level. Weight in a distant band can pull a mark far out, and the centre too.", "Densities of states are of both spins, and are converged to about 5%, except beside narrow peaks and in dips. Those at the Fermi level are averaged over about 0.1 eV, so beside a steep edge they take in its tail.", "The rest of the states lies in shells that aren't named, such as most elements' outer s, or in no orbital, as between the atoms. Most metals' empty p shells aren't projected on, so their neighbours' counts and shares take in part of that weight.", "The d shell of La is wide enough to take in part of the neighbours' states, so its weight in the filled states and at the Fermi level can be too high.", "The f shell of La is empty in the free atom, so its count is mixed in from other states, and its weight in the filled states and at the Fermi level depends much on the projection.", "These states are calculated without spin–orbit coupling, which would split Pt 5d."], "structure": {"origin_choice": 2, "cell": {"a": 4.507, "c": 9.755}, "sites": [["La", "2c", 0.25, 0.25, 0.2481], ["Pt", "2a", 0.75, 0.25, 0], ["Pt", "2c", 0.25, 0.25, 0.6162], ["As", "2b", 0.75, 0.25, 0.5], ["As", "2c", 0.25, 0.25, 0.8708]], "relaxed_in": "r²SCAN", "starting_structure": "a calculated one from the Alexandria database"}, "values": {"filled_shells": {"La 5d": {"electrons_per_atom": 2.1, "centre_eV": -3.11, "lower_mark_eV": null, "upper_mark_eV": -0.6}, "La 4f": {"electrons_per_atom": 0.2, "centre_eV": -2.08, "lower_mark_eV": -5.3, "upper_mark_eV": -0.3}, "Pt 5d": {"electrons_per_atom": 8.8, "centre_eV": -3.87, "lower_mark_eV": -5.9, "upper_mark_eV": -1.6}, "As 4s": {"electrons_per_atom": 1.6, "centre_eV": -11.83, "lower_mark_eV": -13.1, "upper_mark_eV": -4.4}, "As 4p": {"electrons_per_atom": 3.5, "centre_eV": -4.52, "lower_mark_eV": -6.9, "upper_mark_eV": -1.0}}, "states_at_the_fermi_level_per_eV_per_atom": 0.26, "mean_states_per_eV_per_atom_in_ranges_from_the_fermi_level": {"−1.5 to 0 eV": 0.51, "−0.3 to 0 eV": 0.29, "0 to 0.3 eV": 0.3, "0 to 1.5 eV": 0.37}, "shares_at_the_fermi_level_percent": {"As 4p": 33, "Pt 5d": 32, "La 5d": 18, "La 4f": 5, "As 4s": 4, "the rest": 7}, "states_at_the_fermi_level_per_eV_per_atom_of_its_element": {"La 5d": 0.24, "La 4f": 0.068, "Pt 5d": 0.21, "As 4s": 0.026, "As 4p": 0.22}}, "ground_state": {"method": "r²SCAN", "program": "our DFT code", "energy_above_hull_meV_per_atom": 70, "magnetic_order": "none"}, "notes_on_the_results": {"notes": ["Part of La 5d lies far down, among the s bands, which pull its lower mark down to −9.3 eV, so that isn't given as a value.", "Within 1.5 eV of the Fermi level the density of states, per eV and atom and averaged over about 0.1 eV, is highest (0.70) at −1.00 eV. It stays above half of that from −1.83 to −0.28 eV, which reaches beyond those 1.5 eV. Within 1.5 eV of the Fermi level it is lowest (0.26) at the Fermi level."]}, "run_times": {"this_property": ["Our DFT code, r²SCAN single point with density of states (10 atoms, 256 k-points, 1,575-point k-mesh for the density of states): 55 s on 16 vCPUs (Intel Xeon)."]}}